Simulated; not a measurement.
{"reaction": "[WO₂F₂(OH)(H₂O)]⁻ + e⁻ ⇌ [WOF₂(OH)₃]²⁻", "what": "Reduction of W(VI) with 2 × fluoride, at a net charge of −1, to W(V), with no proton", "ligand": {"name": "fluoride", "as_a_neutral_molecule": "HF", "SMILES_without_its_movable_protons,_and_with_its_donors_numbered": "[F-:1]"}, "about": "An equilibrium in water at 25 °C and infinite dilution, of the sort that decides what wet etches, cleans and polishes dissolve and keep in solution. A complex here has one central atom, and is given in its lowest form found, with whatever number of bound waters that has. Ions and ligands are crossed to fill series, so many of these species would really precipitate, polymerise or react further, or form too slowly to be seen, and none of that is considered.", "series": ["Reduction of M(VI) with 2 × fluoride, at a net charge of −1, to M(V), with no proton", "Reduction of W(VI) with 2 × L, at a net charge of −1, to W(V), with no proton", "Reduction of W(VI) with n × fluoride, at a net charge of −1, to W(V), with no proton", "Reduction of W(VI) with 2 × fluoride, at a net charge of q, to W(V), with no proton"], "method": {"solvent": "There are two models of the water, both inside a continuum. The fuller one gives each solute 12 explicit outer waters, beyond any that are bound to its centre. The other has no outer waters. The continuum has no hydrogen bonds, and hydrates small or highly charged ions too weakly, so without outer waters a reaction that neutralises charge is often too favourable by many powers of ten.", "structures": "The learned potential OrbMol-v2, with a cheap continuum and corrections from DFT, searched the number of bound waters, the donors, the protons' places, the shape and the conformation. The lowest forms were then relaxed in B3LYP-D4 by PySCF, in C-PCM water with SMD's radii, with def2-SVP on H to F, def2-TZVP on heavier atoms (less the main groups' f functions), and diffuse functions on N, chalcogens and halogens. They were ranked by their free energy in ωB97M-V, the main method, less 8 kJ/mol for each bound water, which is our estimate of its gain from outer waters. The lowest was given outer waters, as were any close second and any likely form with one or two more bound waters, which may last only among outer ones. The lowest of those was then taken, by that method and the potential's vibrations, or by DFT's own where those were in doubt. It's used in every method. The model with no outer waters uses the form from which that cluster was begun, which needn't be its own lowest. Except under its clusters, a species is described below as it is with no outer waters.", "outer_waters": "The learned potential searched about 250 arrangements of the outer waters on that form, and B3LYP-D4 relaxed the whole of the likeliest cluster in which the solute keeps its protons and ligands. Its vibrations are from one-sided differences of DFT's forces, less the potential's estimate of their anharmonic error. A solute X has the chemical potential of X(H₂O)₁₂, less that of (H₂O)₁₂ at a twelfth of the liquid's concentration. One minimum so stands for the liquid's many arrangements. Bound waters may come off as it relaxes, which leaves more than 12 outer ones, and those further ones are subtracted at water's own chemical potential. The solute's conformation isn't searched again among the waters, so it may keep an inner hydrogen bond that they would really open. A free ligand, or an ion with only water's ligands, usually has the mean of two or three independent searches. Any CCSD(T) value with outer waters is ωB97M-V's, plus what CCSD(T) changes in the reaction without them, in which each proton is for this counted as H₃O⁺ less H₂O. There is none if a species has another form among the waters.", "free_energies": "All methods share the terms for nuclear motion: a rigid rotor with B3LYP-D4's unscaled harmonic vibrations, from differences of its forces, with Grimme's free-rotor entropy for modes under about 100 cm⁻¹. Small imaginary wavenumbers, which waters' nearly free turns often give, count as real. The terms include the spin's multiplicity and the symmetry number, which for a complex and its clusters is that of its donors on the nearest ideal polyhedron, halved if it's chiral and its ligand isn't. A linear complex has the whole molecule's, if that is larger. Other forms, conformers and orbital degeneracy aren't counted. Solutes are at 1 mol/L, and water is the pure liquid.", "stand_ins": "So it searched again, with a closed-shell element standing in for the centre, for the forms and outer waters of [WO₂F₂(OH)(H₂O)]⁻, and for the forms and outer waters of [WOF₂(OH)₃]²⁻. DFT relaxed both results with the real element, and the second was taken if it was clearly lower or a new form.", "energies": "Final energies are single points by PySCF, in the def2-TZVPD basis with density fitting, in SMD's continuum of water at 25 °C, with SMD18's radii for Br and I and at least 2 Å for each metal. Elements past Kr have def2's scalar-relativistic core potentials, and there is no other relativity, no spin–orbit coupling and no counterpoise correction. The second continuum is C-PCM, with 1.2 times the van der Waals radii (1.32 Å for H, and at least 2.4 Å for metals) and no surface tensions. The values in a vacuum are on the same structures. There most ions with two or more negative charges don't bind their last electrons, which only the basis holds in. Open shells are unrestricted. Several fillings of the centre's open shell were tried where its levels lie close.", "water": "With outer waters, a water molecule's chemical potential is the step from (H₂O)₁₂ to (H₂O)₁₃, by the means of about 16 searches of each. Without them, it's that of one molecule in the continuum, at 55.34 mol/L.", "protons": "With outer waters, the proton's chemical potential is calculated, as the step from (H₂O)₁₂ to H⁺(H₂O)₁₂. Without them it isn't calculated: its hydration free energy is −1112.5 kJ/mol, which Tissandier and colleagues derived from measurements (as given by Kelly, Cramer and Truhlar, J. Phys. Chem. B 111, 408).", "electrons": "The electron is at the standard hydrogen electrode, with H₂ gas at 1 bar calculated in the same method.", "properties": "Charges, spins and Wiberg's bond orders are of ωB97M-V's orbitals in SMD, in intrinsic atomic orbitals that are built on the free atoms' Hartree–Fock orbitals. The frontier levels are that calculation's too, where the lowest empty one is often a diffuse state, and the dipole is about the centre of mass.", "tests": "Of 464 species that were searched again with twice the starts, 13 came out over 14 kJ/mol lower with outer waters, which is 2.5 powers of ten in a constant, and 13 as much higher. The largest fall was 25 kJ/mol. Of 925 searches of outer waters on ions that had several, 1 ended over 25 kJ/mol above their middle one, or the lower of two. Such a stray is left out, but wouldn't be noticed in a complex with a ligand, which nearly always has only one. In 189 reactions with no outer waters, ωB97M-V/def2-QZVPPD was 2.9 kJ/mol from the main method on average (4.2% of their free energies' mean size). In 189 reactions with no outer waters, ωB97M-V by Psi4 was 0.9 kJ/mol from the main method on average (1.3% of their free energies' mean size).", "runs": "The runs below include those on rival forms, whose warnings needn't apply to the forms that are used."}, "results": [{"model": "with 12 outer waters", "equation": "[WO₂F₂(OH)(H₂O)]⁻ + e⁻ ⇌ [WOF₂(OH)₃]²⁻", "known_error": "Against 76 potentials that were measured, or follow from measured constants, ωB97M-V's values with 12 outer waters were 0.20 V off on average (34% of their mean size), with a mean error of +0.12. The other methods' average misses were: PBE0-D3(BJ) 0.19, r²SCAN-D4 0.31, CCSD(T) 0.08 (on 12). Between like-charged cases that differ only in the ion or the ligand, the 104 changes were off by 35% of their measured mean size, and 96% of the 83 of 0.2 V or more had the right sign. Within one oxidation state, the 46 changes were off by 14% of their measured mean size, and 100% of the 35 of 0.2 V or more had the right sign. The check of ωB97M-V, whose marks were 0.3 V, 50% and 85%, was passed. For the 4 with this case's charges, the mean error was +0.44. Too few have this ion or this ligand to give an error for those.", "scatter": "Independent searches of one solute's outer waters scatter by about 6 kJ/mol, which here is a standard deviation of about 0.08 in the value.", "standard potential against the hydrogen electrode, in V": {"ωB97M-V": -0.7, "PBE0-D3(BJ)": -0.79, "r²SCAN-D4": -1.04}, "agreement": "The 3 methods agree in sign, and span 0.34, or 49% of ωB97M-V's value. They share the structures and the model of the water, whose errors aren't in that spread."}, {"model": "with no outer waters", "equation": "[WO₂F₂(OH)(H₂O)]⁻ + e⁻ ⇌ [WOF₂(OH)₃]²⁻", "known_error": "Against 76 potentials that were measured, or follow from measured constants, ωB97M-V's values with no outer waters were 0.47 V off on average (83% of their mean size), with a mean error of +0.43. The other methods' average misses were: PBE0-D3(BJ) 0.36, r²SCAN-D4 0.27, LC-ωPBE-D3(BJ) 0.44, CCSD(T) 0.29 (on 12). Between like-charged cases that differ only in the ion or the ligand, the 104 changes were off by 29% of their measured mean size, and 99% of the 83 of 0.2 V or more had the right sign. Within one oxidation state, the 46 changes were off by 18% of their measured mean size, and 100% of the 35 of 0.2 V or more had the right sign. The check of ωB97M-V, whose marks were 0.3 V, 50% and 85%, was missed. For the 4 with this case's charges, the mean error was +0.18. Too few have this ion or this ligand to give an error for those.", "standard potential against the hydrogen electrode, in V": {"ωB97M-V": -1.01, "PBE0-D3(BJ)": -1.29, "r²SCAN-D4": -1.52, "LC-ωPBE-D3(BJ)": -1.08}, "agreement": "The 4 methods agree in sign, and span 0.51, or 50% of ωB97M-V's value. They share the structures and the model of the water, whose errors aren't in that spread.", "in_another_continuum": {"ωB97M-V in C-PCM": -1.16}}], "free_energy's_parts_kJ_per_mol, with H₂ as the reductant": {"ωB97M-V energy in a vacuum": 1837.0, "ωB97M-V SMD solvation": -603.8, "the protons' cited hydration": -1112.5, "B3LYP-D4 nuclear motion, with spin and symmetry": -23.2, "total with no outer waters": 97.5, "ωB97M-V change to the model with outer waters": -29.7, "total with 12 outer waters": 67.8}, "species": [{"species": "[WO₂F₂(OH)(H₂O)]⁻", "spin": "singlet", "coordination_number": 6, "shape": "distorted octahedral", "opposite_each_other": ["F and O", "F and OH", "H₂O and O"], "bonds_to_the_centre": [{"donor": "F", "B3LYP-D4_lengths_Å": [1.952, 2.014], "ωB97M-V_bond_orders": [0.56, 0.45]}, {"donor": "O", "B3LYP-D4_lengths_Å": [1.739, 1.748], "ωB97M-V_bond_orders": [1.63, 1.6]}, {"donor": "OH", "B3LYP-D4_lengths_Å": [1.947], "ωB97M-V_bond_orders": [0.75]}, {"donor": "H₂O", "B3LYP-D4_lengths_Å": [2.417], "ωB97M-V_bond_orders": [0.17]}], "ωB97M-V_charges_e": {"W": 2.13, "F, on average": -0.63, "O, on average": -0.76, "OH": -0.46, "H₂O": 0.11}, "most_positive_proton": {"on": "O", "ωB97M-V_charge_e": 0.431, "B3LYP-D4_bond_length_Å": 0.971}, "ωB97M-V_levels_eV": {"highest filled": -10.572, "lowest empty": 0.867}, "ωB97M-V_dipole_D": 7.74, "ωB97M-V_SMD_solvation_energy_kJ_per_mol": -302.1, "B3LYP-D4_zero_point_energy_kJ_per_mol": 124.4, "symmetry_number": 0.5, "searched": {"relaxations by the learned potential": 528, "constitutions ranked by DFT": 23, "forms that DFT began to relax": 16}, "other_forms": [{"form": "[WO₂F₂(OH)]⁻", "spin": "singlet", "shape": "trigonal bipyramidal", "donors": {"F": 2, "O": 2, "OH": 1}, "free_energy_above_it_with_no_outer_waters_kJ_per_mol": {"ωB97M-V": 4.6, "PBE0-D3(BJ)": -1.5, "r²SCAN-D4": 5.2, "LC-ωPBE-D3(BJ)": 1.1}}], "B3LYP-D4_harmonic_wavenumbers_cm⁻¹": "62 148 160 162 192 206 235 268 284 306 330 360 423 458 531 552 594 762 873 954 1568 3751 3789 3826", "B3LYP-D4_atoms_Å": "W 0.000 0.000 0.000; F -0.811 -1.768 0.521; F 1.289 -0.542 1.362; O 0.328 1.712 0.132; O 0.926 -0.515 -1.379; O -1.749 0.278 -0.809; O -1.197 0.409 2.060; H -2.257 -0.531 -0.980; H -1.725 1.224 2.045; H -1.824 -0.301 2.277", "its_clusters_with_outer_waters": [{"hydrogen_bonds_given_to_the_outer_waters": 3, "hydrogen_bonds_taken_from_them": 6, "ωB97M-V_charge_on_them_e": -0.09, "B3LYP-D4_bonds_to_the_centre_Å": {"F": [1.966, 2.056], "O": [1.736, 1.75], "OH": [1.941], "H₂O": [2.296]}, "ωB97M-V_chemical_potential_less_that_with_no_outer_waters_kJ_per_mol": 0.3}], "the_first_cluster's_B3LYP-D4_atoms_Å": "W 0.000 0.000 0.000; F -0.293 -2.002 -0.367; F 1.244 -0.831 1.276; O 0.024 1.542 0.826; O 1.147 0.227 -1.284; O -1.626 0.281 -1.023; O -1.495 -0.648 1.617; H -2.329 -0.421 -1.107; H -2.063 0.073 1.993; H -2.108 -1.399 1.436; O -0.449 -2.912 4.099; H -0.034 -2.013 4.110; H -1.353 -2.772 4.419; O -1.478 -2.952 -2.622; H -0.924 -2.716 -1.848; H -2.345 -2.572 -2.367; O -3.523 -1.601 -1.261; H -3.524 -2.077 -0.396; H -4.430 -1.295 -1.407; O -1.215 1.259 -3.551; H -1.391 0.961 -2.626; H -2.083 1.510 -3.900; O -3.065 1.361 2.543; H -3.944 1.087 2.846; H -3.199 1.799 1.662; O -0.735 -3.953 1.531; H -0.412 -3.282 0.895; H -0.567 -3.565 2.423; O 0.874 -0.497 3.995; H 1.126 -0.619 3.059; H 0.333 0.327 3.970; O -3.104 2.380 0.027; H -3.955 2.382 -0.437; H -2.583 1.658 -0.399; O -0.491 1.912 3.554; H -1.455 1.773 3.470; H -0.204 1.889 2.614; O 2.320 -1.457 -4.113; H 1.344 -1.374 -4.266; H 2.652 -1.912 -4.900; O -0.388 -1.230 -4.504; H -0.680 -0.334 -4.217; H -0.805 -1.847 -3.855; O -3.155 -2.811 1.152; H -3.802 -3.009 1.845; H -2.378 -3.411 1.308"}, {"species": "[WOF₂(OH)₃]²⁻", "spin": "doublet", "spins_tried": ["doublet"], "ωB97M-V_⟨S²⟩": 0.754, "coordination_number": 6, "shape": "octahedral", "opposite_each_other": ["F and O", "F and OH", "OH and OH"], "bonds_to_the_centre": [{"donor": "F", "B3LYP-D4_lengths_Å": [2.029, 2.079], "ωB97M-V_bond_orders": [0.47, 0.38]}, {"donor": "O", "B3LYP-D4_lengths_Å": [1.757], "ωB97M-V_bond_orders": [1.61]}, {"donor": "OH", "B3LYP-D4_lengths_Å": [1.999, 2.029, 2.032], "ωB97M-V_bond_orders": [0.66, 0.6, 0.59]}], "ωB97M-V_charges_e": {"W": 1.95, "F, on average": -0.7, "O": -0.83, "OH, on average": -0.57}, "ωB97M-V_spin_on_the_centre": 0.95, "most_positive_proton": {"on": "O", "ωB97M-V_charge_e": 0.381, "B3LYP-D4_bond_length_Å": 0.97}, "ωB97M-V_levels_eV": {"highest filled": -7.058, "lowest empty": 1.024}, "ωB97M-V_dipole_D": 2.95, "ωB97M-V_SMD_solvation_energy_kJ_per_mol": -905.8, "B3LYP-D4_zero_point_energy_kJ_per_mol": 117.2, "symmetry_number": 1, "searched": {"relaxations by the learned potential": 264, "constitutions ranked by DFT": 13, "forms that DFT began to relax": 14}, "B3LYP-D4_harmonic_wavenumbers_cm⁻¹": "133 142 173 185 208 218 237 242 280 292 308 335 378 452 472 514 557 735 757 770 879 3768 3778 3778", "B3LYP-D4_atoms_Å": "W 0.000 0.000 0.000; F -1.546 0.075 1.312; F -0.698 1.918 -0.393; O 0.444 -1.629 0.485; O 1.209 0.980 1.307; O 1.372 0.318 -1.419; O -1.310 -0.517 -1.461; H 0.762 1.255 2.122; H 2.184 0.737 -1.092; H -0.913 -0.572 -2.343", "its_clusters_with_outer_waters": [{"hydrogen_bonds_given_to_the_outer_waters": 2, "hydrogen_bonds_taken_from_them": 9, "ωB97M-V_charge_on_them_e": -0.59, "B3LYP-D4_bonds_to_the_centre_Å": {"F": [2.022, 2.155], "O": [1.734], "OH": [2.012, 2.021, 2.025]}, "ωB97M-V_chemical_potential_less_that_with_no_outer_waters_kJ_per_mol": -36.5}], "the_first_cluster's_B3LYP-D4_atoms_Å": "W 0.000 0.000 0.000; F -1.752 0.196 0.989; F -0.756 1.851 -0.804; O 0.419 -1.483 0.796; O 0.988 1.287 1.205; O 1.565 0.201 -1.247; O -1.070 -0.756 -1.543; H 0.488 1.776 1.893; H 2.290 0.734 -0.881; H -0.567 -1.070 -2.322; O -2.881 1.018 -2.534; H -2.271 0.304 -2.218; H -2.495 1.795 -2.099; O 2.344 3.303 -0.151; H 1.855 2.604 0.344; H 1.850 3.385 -0.993; O -2.061 -3.239 -3.932; H -2.418 -3.109 -3.028; H -1.254 -2.683 -3.952; O -1.662 3.777 0.782; H -1.339 4.609 0.405; H -1.329 3.074 0.172; O 0.643 3.381 -2.480; H 0.944 2.697 -3.112; H 0.056 2.867 -1.879; O 0.314 -1.719 -3.924; H 1.062 -2.048 -3.373; H 0.562 -0.790 -4.114; O 2.360 -2.257 -2.124; H 3.244 -2.184 -2.514; H 2.166 -1.358 -1.754; O 3.460 0.474 1.929; H 2.549 0.784 1.681; H 4.035 1.222 1.715; O -2.881 -2.703 -1.261; H -3.752 -2.279 -1.227; H -2.231 -1.947 -1.287; O 1.293 0.942 -3.827; H 2.176 0.934 -4.228; H 1.435 0.665 -2.881; O -0.410 2.944 3.044; H -0.869 3.373 2.277; H 0.141 3.630 3.448; O -1.831 0.608 3.676; H -1.852 0.364 2.726; H -1.338 1.453 3.661"}], "run_times": ["a search by a learned potential (OrbMol-v2, with a cheap continuum), with single points by B3LYP-D4 in C-PCM water in PySCF, 2 runs (3 to 13 atoms): 18 to 100 s each on 8 vCPUs (AMD EPYC).", "relaxation of the likeliest forms by B3LYP-D4 in C-PCM water, in PySCF, 4 runs (3 to 10 atoms): 17 to 245 s each on 4 vCPUs (AMD EPYC, Intel Xeon).", "a search by a learned potential (OrbMol-v2, with a cheap continuum), with single points and forces by B3LYP-D4 in C-PCM water in PySCF, 2 runs (13 atoms): 161 to 189 s each on 8 vCPUs (AMD EPYC).", "a search by a learned potential (OrbMol-v2, with a cheap continuum and a closed-shell stand-in for the centre), with single points by B3LYP-D4 in C-PCM water in PySCF (13 atoms): 86 s on 8 vCPUs (AMD EPYC).", "a search by a learned potential (OrbMol-v2, with a cheap continuum and a closed-shell stand-in for the centre), with single points and forces by B3LYP-D4 in C-PCM water in PySCF, 2 runs (13 atoms): 151 to 179 s each on 8 vCPUs (AMD EPYC).", "vibrations by B3LYP-D4 in C-PCM water, in PySCF, 4 runs (2 to 10 atoms): 5 to 296 s each on 4 vCPUs (AMD EPYC).", "def2-TZVPD single points in PySCF, in four functionals in SMD water, and in ωB97M-V also in C-PCM and a vacuum, 10 runs (2 to 10 atoms): 5 to 345 s each on 4 vCPUs (AMD EPYC, Intel Xeon).", "a search for forms with more bound waters by a learned potential (OrbMol-v2, with a cheap continuum), with single points by B3LYP-D4 in C-PCM water in PySCF (13 atoms): 30 s on 8 vCPUs (Intel Xeon).", "a search of outer waters by a learned potential (OrbMol-v2, with a cheap continuum), 2 runs (46 atoms): 515 to 866 s each on 32 vCPUs (AMD EPYC, Intel Xeon).", "relaxation with outer waters by B3LYP-D4 in C-PCM water, in PySCF, 4 runs (46 atoms): 659 to 2,166 s each on 16 vCPUs (AMD EPYC, Intel Xeon).", "a search of outer waters by a learned potential (OrbMol-v2, with a cheap continuum), with a closed-shell stand-in for the centre, 2 runs (46 atoms): 612 to 742 s each on 32 vCPUs (Intel Xeon).", "vibrations with outer waters by B3LYP-D4 in C-PCM water, in PySCF, 4 runs (46 atoms): 1,347 to 1,770 s each on 32 vCPUs (AMD EPYC).", "def2-TZVPD single points in PySCF, in three functionals in SMD water, 2 runs (46 atoms): 855 to 1,095 s each on 16 vCPUs (AMD EPYC).", "relaxation of the likeliest forms by B3LYP-D4 in C-PCM water, in PySCF, 2 runs (10 atoms): 391 to 570 s each on 8 vCPUs (AMD EPYC, Intel Xeon).", "vibrations by B3LYP-D4 in C-PCM water, in PySCF (10 atoms): 130 s on 16 vCPUs (AMD EPYC).", "relaxation by B3LYP-D4 in C-PCM water, in PySCF (2 atoms): 17 s on 4 vCPUs (AMD EPYC)."]}